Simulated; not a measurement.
{"formula": "Hf2VPtN", "space_group": "P4/mmm", "property": "relaxed structure and formation energy", "method": {"name": "r²SCAN", "program": "dft", "known_error": "On magnetic metals in our tests, it missed measured formation enthalpies by 0.08 eV per atom and volumes by 2% on average. Its competing phases and elements may have used any of our builds. Put on one zero, their energies agreed within 0.13 meV per atom in nine of ten, but about one magnetic run in fifty ended in another state."}, "notes": ["A learned potential took the relaxation's first steps, and DFT finished it. No distortion of lower symmetry was looked for, except any that an order of spins or orbitals brings, so the crystal may be unstable against one.", "The values with spin–orbit coupling rest on a further run, with no atom moved and the spins started along c. All the others leave it out.", "The hull is built from a list of measured and predicted phases of these elements, in the same method. Most of those were relaxed by a learned potential and then loosely by DFT, which in a few left the potential's cell as it was.", "In our tests the cohesive energies of 22 transition metals missed by 0.4 eV per atom on average, and a compound carries its elements' errors in proportion.", "The states at the Fermi level are averaged over about 0.1 eV.", "Our list of phases has no other structure of this formula, so none was compared.", "r²SCAN can give a metal moments that are too large, or that the real one lacks, and can choose the wrong order."], "caution": "Some of these results are doubtful; see the notes after them.", "structure": {"cell": {"a": 4.391, "c": 3.937}, "sites": [["Hf", "2e", 0, 0.5, 0.5], ["V", "1a", 0, 0, 0], ["Pt", "1c", 0.5, 0.5, 0], ["N", "1b", 0, 0, 0.5]], "relaxed_in": "r²SCAN", "before_relaxation": {"source": "a calculated one from the Alexandria database", "space_group": "P4/mmm", "cell": {"a": 4.43, "c": 3.868}, "sites": [["Hf", "2e", 0, 0.5, 0.5], ["V", "1a", 0, 0, 0], ["Pt", "1c", 0.5, 0.5, 0], ["N", "1b", 0, 0, 0.5]]}}, "values": {"formation_energy_eV_per_atom": -1.256, "energy_above_hull_meV_per_atom": 53, "cohesive_energy_eV_per_atom": 6.83, "band_gap_eV": 0.0, "states_at_fermi_level_per_eV_per_atom": 0.16, "unenhanced_sommerfeld_coefficient_mJ_per_K2_per_mol_of_atoms": 0.38, "density_g_per_cm3": 13.49, "volume_Å3_per_atom": 15.19, "magnetic_order": "antiferromagnetic", "kind_of_order_is_decided_in_this_method": true, "net_moment_μB_per_formula_unit": 0.0, "formation_energy_with_spin_orbit_eV_per_atom": -1.256, "band_gap_with_spin_orbit_eV": 0.0, "states_at_fermi_level_with_spin_orbit_per_eV_per_atom": 0.19, "dimensions_of_bonding": 3, "is_polar": false, "nearest_neighbours_Å": {"V–N": 1.97, "Hf–N": 2.2, "Hf–Pt": 2.95}, "neighbours": {"Hf": "2 N at 2.20 Å (180° apart), 4 V at 2.95 Å, 4 Pt at 2.95 Å and 4 Hf at 3.11 Å", "V": "2 N at 1.97 Å (180° apart), 8 Hf at 2.95 Å and 4 Pt at 3.11 Å", "Pt": "8 Hf at 2.95 Å and 4 V at 3.11 Å [cuboctahedron]", "N": "2 V at 1.97 Å (180° apart) and 4 Hf at 2.20 Å [NV₂Hf₄ octahedron]"}, "shortest_distances_of_other_pairs_Å": {"V–V": 3.94, "Pt–Pt": 3.94}, "lowest_mixture_of_other_formulas": [{"formula": "HfVN", "space_group": "P4/nmm", "share_of_atoms": 0.6, "formation_energy_eV_per_atom": -1.367, "structure_is_by_analogy": true}, {"formula": "HfPt", "space_group": "Cmcm", "share_of_atoms": 0.4, "formation_energy_eV_per_atom": -1.221, "structure_is_from": "the Materials Project"}], "energy_above_that_mixture_meV_per_atom": 53}, "notes_on_the_results": {"notes": ["The formation energy is relative to hcp Hf, bcc V, fcc Pt and N₂ molecules.", "It has no gap, as the valence and conduction bands overlap, by at least 0.41 eV.", "With spin–orbit coupling it has no gap, as the valence and conduction bands overlap by at least 0.33 eV. Without it there is none, as they overlap by at least 0.41 eV. The two overlaps come from different k-points, so a change in them needn't all be the coupling's.", "Its bands, in r²SCAN, touch or overlap only slightly, and that functional can close a real gap."]}, "run_times": {"relaxation_and_ground_state": ["The learned potential PET-OMat, first guess at the structure, which DFT may not use (5 atoms): 10 s on 4 vCPUs (AMD EPYC).", "r²SCAN single point, 10 runs: from 8 s (5 atoms, 128 k-points, spin-polarised) to 53 s (10 atoms, 576 k-points, spin-polarised) on 4 vCPUs (Intel Xeon), summing to 4.8 min.", "r²SCAN relaxation (5 atoms, 490 k-points, spin-polarised, 6 steps): 21 s on 4 vCPUs (Intel Xeon).", "r²SCAN relaxation, 3 runs (10 atoms, spin-polarised): from 15 s (294 k-points, 5 steps) to 33 s (576 k-points, 4 steps) on 16 vCPUs (Intel Xeon), summing to 67 s.", "r²SCAN single point with band energies, 4 runs (10 atoms, 576 k-points, spin-polarised): from 15 s (bands at 160 k-points) to 69 s (bands at 460 k-points) on 16 vCPUs, summing to 2.5 min.", "r²SCAN single point with density of states (10 atoms, 128 k-points, 1,024-point k-mesh for the density of states, spin-polarised): 17 s on 16 vCPUs (AMD EPYC).", "r²SCAN+SOC single point with density of states (10 atoms, 128 k-points, 1,024-point k-mesh for the density of states): 45 s on 16 vCPUs (Intel Xeon).", "r²SCAN+SOC single point with band energies (10 atoms, 128 k-points, bands at 14 k-points): 32 s on 16 vCPUs (Intel Xeon).", "Together these used 1.7 vCPU-hours."]}}